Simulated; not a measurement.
{"formula": "Sc5Cu4Zn", "space_group": "P4/mmm", "property": "orbital make-up of the electronic states", "method": {"name": "r²SCAN, with Löwdin's projections of the states", "program": "our DFT code", "known_error": "In our tests on 61 crystals, our DFT code and VASP agreed within 0.05 eV on a centre and 1 point on a share nine times in ten, but another choice of orbitals often changes a share by 10 to 60% of itself, and typically moves a centre by 0.1 eV, or by 0.3 for an early metal's d and 0.7 for a metal's p."}, "notes": ["Our DFT code projects the states on free atoms' orbitals, made orthogonal by Löwdin's method, and our own script averages over energy, so counts and shares are approximate.", "A shell's centre is the mean energy of the middle 80% of its filled states, over all its element's atoms, and its marks are the means around their 10% and 90% points. Its count includes its share of the bonds, so a formally empty shell has one too.", "In our tests against measurement (in arXiv:1505.05245 and arXiv:2007.11150), r²SCAN put the d states of Zn and Cd 1.6 to 3.2 eV too high.", "Energies are from the Fermi level, and states are counted down to −12 eV, or −17 for Sc 3d and Zn 3d. A shell may have gaps between its marks, so its centre is a mean and needn't be a level. Weight in a distant band can pull a mark far out, and the centre too.", "Densities of states are of both spins, and are converged to about 5%, except beside narrow peaks and in dips. Those at the Fermi level are averaged over about 0.1 eV, so beside a steep edge they take in its tail.", "The rest of the states lies in shells that aren't named, such as most elements' outer s, or in no orbital, as between the atoms. Most metals' empty p shells aren't projected on, so their neighbours' counts and shares take in part of that weight.", "The d shell of Sc is wide enough to take in part of the neighbours' states, so its weight in the filled states and at the Fermi level can be too high."], "values": {"filled_shells": {"Sc 3d": {"electrons_per_atom": 2.0, "centre_eV": -1.85, "lower_mark_eV": -4.2, "upper_mark_eV": -0.3}, "Cu 3d": {"electrons_per_atom": 9.7, "centre_eV": -3.37, "lower_mark_eV": -3.8, "upper_mark_eV": -2.8}, "Zn 3d": {"electrons_per_atom": 9.9, "centre_eV": -7.26, "lower_mark_eV": -7.4, "upper_mark_eV": -7.1}}, "states_at_the_fermi_level_per_eV_per_atom": 0.64, "mean_states_per_eV_per_atom_in_ranges_from_the_fermi_level": {"−1.5 to 0 eV": 0.61, "−0.3 to 0 eV": 0.63, "0 to 0.3 eV": 0.71, "0 to 1.5 eV": 0.87}, "shares_at_the_fermi_level_percent": {"Sc 3d": 63, "Cu 3d": 7, "the rest": 30}, "states_at_the_fermi_level_per_eV_per_atom_of_its_element": {"Sc 3d": 0.81, "Cu 3d": 0.11, "Zn 3d": 0.014}}, "structure": {"cell": {"a": 3.253, "c": 16.305}, "sites": [["Sc", "1a", 0, 0, 0], ["Sc", "2g", 0, 0, 0.1974], ["Sc", "2g", 0, 0, 0.3943], ["Cu", "2h", 0.5, 0.5, 0.0984], ["Cu", "2h", 0.5, 0.5, 0.2974], ["Zn", "1d", 0.5, 0.5, 0.5]], "relaxed_in": "r²SCAN", "starting_structure": "a calculated one from the Alexandria database"}, "ground_state": {"method": "r²SCAN", "program": "our DFT code", "energy_above_hull_meV_per_atom": 1, "magnetic_order": "none"}, "notes_on_the_results": {"notes": ["Within 1.5 eV of the Fermi level the density of states, per eV and atom and averaged over about 0.1 eV, is highest (1.78) at +0.65 eV. It stays above half of that from +0.43 to +0.78 eV. Within 1.5 eV of the Fermi level it is lowest (0.18) at +1.00 eV."]}, "run_times": {"this_property": ["Our DFT code, r²SCAN single point with density of states (10 atoms, 363 k-points, 1,600-point k-mesh for the density of states): 18 s on 16 vCPUs (AMD EPYC)."]}}